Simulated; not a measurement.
{"series": "Binding of C₂H₄NO₂⁻, to give Ru(II) with n × glycinate, at a net charge of +2 − n", "what_changes": "the number of ligands, n", "about": "These values are gathered from the members' own records, and the series may have further members that aren't given here. A pair of members is compared in the methods that have both. The methods disagree on it if two put it in opposite orders, each by more than any stated margin, and it's otherwise too close to tell if one is within that margin. Signs are counted likewise. A percentage is null where the mean size is within the margin. Agreement between methods doesn't show that they're right.", "quantities": [{"quantity": "log₁₀ K of binding, with 12 outer waters", "methods_and_checks": ["Single points in def2-TZVPD and SMD water, with any CCSD(T) in a local approximation (DLPNO) and near its basis limit, on B3LYP-D4's structures and vibrations of the lowest forms that a learned potential proposed, at 25 °C. Any CCSD(T) has ωB97M-V's outer waters. All methods share their arrangements, which scatter by about 6 kJ/mol a solute, so small differences between members may be chance. Against 553 binding constants that were measured, or follow from measured constants, ωB97M-V's values with 12 outer waters were 2.5 powers of ten off on average (50% of their mean size), with a mean error of +1.8. The other methods' average misses were: PBE0-D3(BJ) 3.3, r²SCAN-D4 2.9, CCSD(T) 2.5 (on 131). Between like-charged cases that differ only in the ion or the ligand, the 2741 changes were off by 67% of their measured mean size, and 92% of the 1754 of a power of ten or more had the right sign. Within one oxidation state, the 2708 changes were off by 67% of their measured mean size, and 92% of the 1736 of a power of ten or more had the right sign. The check of ωB97M-V, whose marks were 2 powers of ten, 50% and 85%, was missed."], "members": [{"member": "n = 1", "note": "[Ru(H₂O)₆]²⁺ + C₂H₄NO₂⁻ ⇌ [Ru(C₂H₄NO₂)(H₂O)₄]⁺ + 2 H₂O. Its record lists a doubt.", "ωB97M-V": 11.2, "PBE0-D3(BJ)": 12.3, "r²SCAN-D4": 11.9, "CCSD(T)": 13.2}, {"member": "n = 2", "note": "[Ru(C₂H₄NO₂)(H₂O)₄]⁺ + C₂H₄NO₂⁻ ⇌ [Ru(C₂H₄NO₂)₂(H₂O)₂] + 2 H₂O.", "ωB97M-V": 11.5, "PBE0-D3(BJ)": 12.6, "r²SCAN-D4": 12.3, "CCSD(T)": 13.0}], "agreement": {"margin": 0.5, "all methods": {"on_each_member's_sign": {"agree": 2, "disagree": 0}, "on_each_pair's_order": {"agree": 0, "disagree": 0, "too_close_to_tell": 1}}, "PBE0-D3(BJ) against ωB97M-V": {"on_each_member's_sign": {"agree": 2, "disagree": 0}, "on_each_pair's_order": {"agree": 0, "disagree": 0, "too_close_to_tell": 1}, "mean_difference": 1.1, "mean_absolute_difference_as_percent_of_the_mean_size": 9.7, "mean_absolute_difference_in_changes_between_members_as_percent_of_their_mean_size": null}, "r²SCAN-D4 against ωB97M-V": {"on_each_member's_sign": {"agree": 2, "disagree": 0}, "on_each_pair's_order": {"agree": 0, "disagree": 0, "too_close_to_tell": 1}, "mean_difference": 0.75, "mean_absolute_difference_as_percent_of_the_mean_size": 6.6, "mean_absolute_difference_in_changes_between_members_as_percent_of_their_mean_size": null}, "CCSD(T) against ωB97M-V": {"on_each_member's_sign": {"agree": 2, "disagree": 0}, "on_each_pair's_order": {"agree": 0, "disagree": 0, "too_close_to_tell": 1}, "mean_difference": 1.75, "mean_absolute_difference_as_percent_of_the_mean_size": 15.4, "mean_absolute_difference_in_changes_between_members_as_percent_of_their_mean_size": null}}}, {"quantity": "log₁₀ K of binding, with no outer waters", "methods_and_checks": ["Single points in def2-TZVPD and SMD water, with any CCSD(T) in a local approximation (DLPNO) and near its basis limit, on B3LYP-D4's structures and vibrations of the lowest forms that a learned potential proposed, at 25 °C. Each species' form was chosen by ωB97M-V, allowing for outer waters, and so needn't be its lowest without them, or in another method. Against 553 binding constants that were measured, or follow from measured constants, ωB97M-V's values with no outer waters were 9.3 powers of ten off on average (185% of their mean size), with a mean error of +9.3. The other methods' average misses were: PBE0-D3(BJ) 10.0, r²SCAN-D4 10.1, LC-ωPBE-D3(BJ) 10.4, CCSD(T) 9.1 (on 188). Between like-charged cases that differ only in the ion or the ligand, the 2741 changes were off by 121% of their measured mean size, and 93% of the 1754 of a power of ten or more had the right sign. Within one oxidation state, the 2708 changes were off by 120% of their measured mean size, and 93% of the 1736 of a power of ten or more had the right sign. The check of ωB97M-V, whose marks were 2 powers of ten, 50% and 85%, was missed."], "members": [{"member": "n = 1", "note": "[Ru(H₂O)₆]²⁺ + C₂H₄NO₂⁻ ⇌ [Ru(C₂H₄NO₂)(H₂O)₄]⁺ + 2 H₂O. Its record lists a doubt.", "ωB97M-V": 18.6, "PBE0-D3(BJ)": 20.6, "r²SCAN-D4": 20.7, "LC-ωPBE-D3(BJ)": 20.3, "CCSD(T)": 20.7}, {"member": "n = 2", "note": "[Ru(C₂H₄NO₂)(H₂O)₄]⁺ + C₂H₄NO₂⁻ ⇌ [Ru(C₂H₄NO₂)₂(H₂O)₂] + 2 H₂O.", "ωB97M-V": 15.8, "PBE0-D3(BJ)": 16.6, "r²SCAN-D4": 17.6, "LC-ωPBE-D3(BJ)": 16.3, "CCSD(T)": 17.2}], "agreement": {"margin": 0.5, "all methods": {"on_each_member's_sign": {"agree": 2, "disagree": 0}, "on_each_pair's_order": {"agree": 1, "disagree": 0}}, "PBE0-D3(BJ) against ωB97M-V": {"on_each_member's_sign": {"agree": 2, "disagree": 0}, "on_each_pair's_order": {"agree": 1, "disagree": 0}, "mean_difference": 1.4, "mean_absolute_difference_as_percent_of_the_mean_size": 8.1, "mean_absolute_difference_in_changes_between_members_as_percent_of_their_mean_size": 42.9}, "r²SCAN-D4 against ωB97M-V": {"on_each_member's_sign": {"agree": 2, "disagree": 0}, "on_each_pair's_order": {"agree": 1, "disagree": 0}, "mean_difference": 1.95, "mean_absolute_difference_as_percent_of_the_mean_size": 11.3, "mean_absolute_difference_in_changes_between_members_as_percent_of_their_mean_size": 10.7}, "LC-ωPBE-D3(BJ) against ωB97M-V": {"on_each_member's_sign": {"agree": 2, "disagree": 0}, "on_each_pair's_order": {"agree": 1, "disagree": 0}, "mean_difference": 1.1, "mean_absolute_difference_as_percent_of_the_mean_size": 6.4, "mean_absolute_difference_in_changes_between_members_as_percent_of_their_mean_size": 42.9}, "CCSD(T) against ωB97M-V": {"on_each_member's_sign": {"agree": 2, "disagree": 0}, "on_each_pair's_order": {"agree": 1, "disagree": 0}, "mean_difference": 1.75, "mean_absolute_difference_as_percent_of_the_mean_size": 10.2, "mean_absolute_difference_in_changes_between_members_as_percent_of_their_mean_size": 25.0}}}, {"quantity": "the product's shortest bond from the centre to that ligand, in Å", "methods_and_checks": ["B3LYP-D4 in C-PCM water, with no outer waters. Each species' form was chosen by ωB97M-V, allowing for outer waters, and so needn't be its lowest without them, or in another method."], "members": [{"member": "n = 1", "note": "In [Ru(C₂H₄NO₂)(H₂O)₄]⁺.", "B3LYP-D4": 2.077}, {"member": "n = 2", "note": "In [Ru(C₂H₄NO₂)₂(H₂O)₂].", "B3LYP-D4": 2.085}]}]}